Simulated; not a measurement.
{"formula": "Yb4OCl6", "space_group": "P6_3mc", "property": "electric field gradients and quadrupole couplings", "method": {"name": "r²SCAN", "program": "dft", "known_error": "In our tests on 74 crystals, 83 quadrupole couplings of various elements lay typically 10% from the measured ones, and within 25% four times in five, though small ones can be far off."}, "notes": ["The gradients are for atoms at rest. Vzz is the tensor's principal value of largest size. A coupling is the size of eQVzz/h, for the isotope's tabulated quadrupole moment Q (Stone, IAEA, INDC(NDS)-0833, 2021). A site's number counts its element's sites in the structure's order.", "Spin–orbit coupling is left out, which can move the gradients at and beside Yb. In our tests it moved some heavy elements' by next to nothing, and Bi's in Bi₂Se₃ by over half.", "The remaining notes are on the crystal's structure and ground state.", "r²SCAN binds trivalent Yb too weakly, by about 0.6 eV for each Yb atom beyond its usual error, and divalent YbCl₂ by 0.4, in our tests against measurement.", "r²SCAN puts ytterbium's filled 4f states too high, so the real gap may be much wider than r²SCAN's.", "With spin–orbit coupling a gap in r²SCAN is usually too narrow, so it needn't be nearer the real one than the gap without."], "caution": "The crystal's structure or ground state is in some doubt; see the notes after the results.", "values": {"sites": {"Yb1": {"Vzz_1e21_V_per_m2": -31.7, "asymmetry": 0.0}, "Yb2": {"Vzz_1e21_V_per_m2": -23.5, "asymmetry": 0.22}, "O": {"Vzz_1e21_V_per_m2": 0.29, "asymmetry": 0.0, "isotope": "17O", "quadrupole_coupling_size_MHz": 0.181, "highest_NQR_line_MHz": 0.054}, "Cl1": {"Vzz_1e21_V_per_m2": -1.81, "asymmetry": 0.16, "Vzz_axis": "at 72° to its shortest bond (to Yb)", "isotope": "35Cl", "quadrupole_coupling_size_MHz": 3.58, "highest_NQR_line_MHz": 1.8}, "Cl2": {"Vzz_1e21_V_per_m2": 2.35, "asymmetry": 0.0, "Vzz_axis": "at 73° to its shortest bond (to Yb)", "isotope": "35Cl", "quadrupole_coupling_size_MHz": 4.65, "highest_NQR_line_MHz": 2.33}}}, "structure": {"cell": {"a": 9.051, "c": 6.819}, "sites": [["Yb", "2b", "1/3", "2/3", 0], ["Yb", "6c", 0.1976, 0.8024, 0.4334], ["O", "2b", "1/3", "2/3", 0.3256], ["Cl", "6c", 0.1384, 0.8616, 0.0464], ["Cl", "6c", 0.4643, 0.5357, 0.7213]], "relaxed_in": "r²SCAN", "starting_structure": "a calculated one from the Materials Project"}, "ground_state": {"method": "r²SCAN", "program": "dft", "energy_above_hull_meV_per_atom": 0, "magnetic_order": "none"}, "notes_on_the_results": {"notes": ["By Löwdin's projections, Cl1's p orbital along the axis of Vzz holds 1.82 electrons, and the two across it 1.80 each on average; Cl2's p orbital along the axis of Vzz holds 1.78 electrons, and the two across it 1.80 each on average. These counts move charge from anions to cations, so they compare only between sites with like neighbours, and to about 0.03 electron. In our tests an imbalance of under 0.2 electron followed the gradient poorly.", "The remaining notes are on the crystal's structure and ground state.", "The ground state's band edges weren't searched for again with spin–orbit coupling, so its gap with that may be too wide."]}, "run_times": {"this_property": ["r²SCAN single point with electric field gradients (22 atoms, 96 k-points): 57 s on 4 vCPUs (AMD EPYC).", "r²SCAN single point (22 atoms, 96 k-points): 86 s on 4 vCPUs (AMD EPYC).", "Together these used 9.5 vCPU-minutes."]}}